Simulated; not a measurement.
{"formula": "Cu2InAlS4", "space_group": "I-42m", "property": "point defect", "of": {"defect": "Mg on Cu's site"}, "method": {"name": "HSE06 supercell at one k-point, with the atoms held where r²SCAN left them after a search in PBEsol, and corrected for its size", "program": "VASP 6.6.1, with our DFT code for the band gap and the permittivities, and pydefect 0.10.1 for the correction", "known_error": "Twenty donors' levels were 0.13 eV from measured ones on average, but the eight deeper than 0.1 eV were 0.3 off and the worst 1.2."}, "notes": ["Charges from +1 to −1 were calculated, in a supercell of 48 atoms whose images lie 10.1 Å apart. There, at one mean-value k-point, away from Γ, VASP relaxed seven defect structures with PBEsol, and then, with r²SCAN, the best at each charge that the defect held. A relaxation stops, often at its first step in the second functional, once it is predicted to gain under 4 meV more in the first or 8 meV in the second, and that gain is counted. One that runs out of steps may have up to 50 meV left. The size correction (after Kumagai and Oba) uses a static permittivity of 8.7 to 9.8 by axis.", "Only the nearest neighbours are listed, so longer bonds may be left out.", "A shallow level's depth isn't the hybrid's own, since the model takes its mass and permittivity from the study in r²SCAN.", "The remaining notes are on the crystal's structure and ground state.", "r²SCAN puts Cu's and Ag's filled d levels too high, so such a compound's gap is typically 0.6 to 1.1 eV too narrow, and can close."], "values": {"host_band_gap_eV": 1.76, "stable_charges": [1, 0], "transition_levels": [{"charges": "+1/0", "above_valence_band_eV": 1.73, "below_conduction_band_eV": 0.03, "kind": "shallow donor"}]}, "structure": {"cell": {"a": 5.416, "c": 10.739}, "sites": [["Cu", "4d", 0, 0.5, 0.25], ["In", "2a", 0, 0, 0], ["Al", "2b", 0, 0, 0.5], ["S", "8i", 0.2325, 0.2325, 0.3689]], "relaxed_in": "r²SCAN", "starting_structure": "a calculated one from the Alexandria database"}, "ground_state": {"method": "r²SCAN", "program": "our DFT code", "energy_above_hull_meV_per_atom": 4, "magnetic_order": "none"}, "notes_on_the_results": {"notes": ["VASP then ran HSE06 on three of the defect's structures and on the perfect cell, with the atoms held. Those are the states that were stable in r²SCAN or might become so, and the hybrid hasn't tested any other charge. The valence-band top is the perfect cell's highest level, moved by r²SCAN's step from its k-point to the true top, and the gap of 1.8 eV is HSE06's by our DFT code.", "As the Fermi level rises through the gap, the defect's charge goes from +1 to 0. (+1/0) is shallow: no deeper state of its electron was found, and a hydrogen-like model with a calculated band mass of 0.22 free-electron masses binds it by roughly 0.033 eV. No negative state was found to be stable in the gap.", "Counting from the valence-band top, the study from r²SCAN's energies, in the same gap, has (+1/0) shallow, about 0.033 eV from the conduction-band bottom by a hydrogen-like model.", "At a charge of +1, it has 4 S at 2.41 Å, where Cu had 4 S at 2.31 Å.", "At a charge of −1 the extra electrons spread widely from each of the search's usual starting structures that settled in PBEsol, whose conduction band lies too low. So two distorted starting structures were relaxed again at a k-point where that band lies 0.28 eV higher. The lowest structure that kept those electrons localised was relaxed in r²SCAN at the usual k-point, and kept them there too."]}, "run_times": {"this_property": ["Our DFT code, r²SCAN single point (8 atoms, 75 k-points): 8 s on 4 vCPUs (AMD EPYC).", "Our DFT code, HSE06 single point with band energies (8 atoms, 5×5×5 k-mesh, bands at 1 k-point): 44 s on 16 vCPUs (AMD EPYC).", "Our DFT code, r²SCAN single point with band energies (8 atoms, 147 k-points, bands at 4 k-points): 9 s on 4 vCPUs (AMD EPYC).", "Our DFT code, r²SCAN DFPT Γ-point phonons, permittivity and Born charges with their ground state (8 atoms, 147 k-points, 9×9×9 k-mesh for the density and further k-points of its own for the field's response): 49 s on 16 vCPUs (AMD EPYC).", "pydefect, finite-size charge corrections, 14 runs: 2 to 3 s each on 4 vCPUs, summing to 33 s.", "Its runs, timed or not, include those on the perfect crystal, and the semilocal search for the defect's structures."]}}